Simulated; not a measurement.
{"material": "amorphous SiO₂/largely crystalline HfO₂ with an oxide layer of 75% Mg and 25% Sr", "family": "dipole layers between amorphous silica and largely crystalline hafnia", "design": {"dopant": "Sr", "codopant": "Mg", "share": 75}, "added_cations_1e14_per_cm2": {"Mg": 5.44, "Sr": 1.81}, "method": "Learned potentials made this structure. NEP89 quenched the two films, and PET-MAD relaxed them, and then, with every mass set to 25 u, melted the middle of the stack at 5000 K, held it at 3200 K for 4.5 ps, cooled it to 1400 K in 9 ps and then to 100 K, and relaxed it. r²SCAN at 500 eV (PAW, Γ point, dipole correction) then relaxed it for up to 12 steps, towards 0.12 eV/Å. Atoms tagged 0 stayed where the potentials put them, and those tagged 2 moved as one body. The undoped stacks' and crystalline oxides' values were calculated beforehand in the DFT code, with the same PAW files. A threshold shift is the vacuum step of a blank, which is the same stack with a layer of HfO₂, less this stack's.", "check_against_measurements": "This method missed its check: for six elements, differences between mean shifts were 0.32 V off, where 0.25 was allowed and predicting no change gives 0.44. That supports a large change's direction, and not its size. The other quantities are unchecked. Measured with Sr alone, in other stacks: the most negative of five caps of unknown dose (Kirsch et al., Applied Physics Letters, 2008), whose shifts were 0.25 to 0.6 V in size (Sivasubramani et al., VLSI Symposium 2007).", "limits": "There is no silicon channel, gate metal or fixed charge, and the layer was put at the interface by hand. The potentials have no explicit long-range electrostatics. PET-MAD's energies favour large dipoles more than r²SCAN's do, so it probably exaggerates differences between layers. The slab's free faces can set its gap. The melt's height is fixed by an assumed volume for each oxide, which the added thickness mostly repeats.", "note": "This is one small glass. Its step scatters from glass to glass by 0.6 to 1.2 V, depending on the layer, so only the mean of many is a prediction. A state's shares are as the DFT code divides it among the atoms, and another division would give other shares.", "zero_of_the_shifts": "The blank only adds HfO₂ to HfO₂, which should shift nothing, yet its vacuum step lies 0.26 ± 0.05 V from that of the stack with no layer, for an unknown cause. So the zero of these shifts is unsure by about that much, and those from the blank were mostly more negative than the measured ones.", "threshold_shift_of_all_cells_V": {"mean": -0.595, "standard_error": 0.08, "cells": 128, "mean_from_the_stack_with_no_layer": -0.33}, "r2SCAN": {"vacuum_step_hafnia_less_silica_eV": -2.505, "slab_gap_eV": 3.114, "highest_filled_state_shares": {"Si": 0.03, "O": 0.95, "Hf": 0.0, "Mg": 0.01, "Sr": 0.0}, "lowest_empty_state_shares": {"Si": 0.0, "O": 0.39, "Hf": 0.61, "Mg": 0.0, "Sr": 0.0}, "threshold_shift_V": 0.979, "largest_force_left_eV_per_angstrom": 0.116, "dopants": {"Mg": {"effective_coordination_number": 3.62, "oxygen_bond_angstrom": 1.968, "share_of_its_oxygens_on_Si": 0.78, "share_of_its_oxygens_on_Hf": 0.28}, "Sr": {"effective_coordination_number": 5.43, "oxygen_bond_angstrom": 2.574, "share_of_its_oxygens_on_Si": 0.85, "share_of_its_oxygens_on_Hf": 0.38}}, "Si_O_Si_bridges": 40, "oxygens_on_one_Si": 16, "O_O_bonds": 0}, "structure_from_the_learned_potentials": {"cell_angstrom": [10.5, 10.5, 29.0], "elements": "Si Si O O Si O Si O Si Si O O O O O O Si O O Si O O Si O O O O O Si O O O O Si O O Si Si O O Si O Si Si O O Si Si O O O O O O Si O O O O O O O Si O O Si O Si Si O O Si O O O Hf Hf O Hf Hf O Hf Hf O O O O O O Hf O O O O O O O O O Hf Hf O O O Hf Hf O O O Hf O O O O Hf O Hf O O Hf Hf O Hf Hf Hf Hf O O O O O Hf O Hf O O O O O Hf O O O Hf Mg Mg Mg O O Sr Mg O O O Mg Mg O O O Sr", "tags": "1010111100011110001000011011000000011001111000111010100111000110000100011122122211121221221112212221211211121222212111221211212111222211212111221111111111111111", "positions_angstrom": [[9.569, 2.693, 12.279], [3.743, 7.962, 6.505], [2.797, 0.703, 13.048], [6.683, 7.696, 8.4], [9.392, 5.883, 11.923], [1.257, 7.812, 9.877], [5.236, 9.262, 12.121], [2.688, 5.626, 9.531], [7.82, 4.75, 7.558], [2.595, 2.684, 7.834], [5.491, 1.182, 6.671], [4.239, 1.155, 10.94], [5.497, 5.803, 13.261], [6.286, 8.275, 12.867], [5.927, 9.773, 10.716], [7.615, 5.301, 9.076], [2.109, 6.927, 8.814], [10.08, 1.79, 8.671], [6.163, 6.761, 10.81], [6.416, 6.373, 9.284], [4.412, 10.348, 8.633], [3.906, 3.559, 8.153], [4.159, 0.345, 7.097], [5.418, 0.146, 13.068], [7.984, 6.288, 12.644], [9.396, 4.462, 7.394], [9.821, 2.752, 13.985], [3.744, 8.713, 12.077], [6.806, 7.455, 6.788], [1.114, 6.364, 7.682], [6.284, 1.548, 9.168], [2.072, 2.208, 9.27], [2.573, 7.153, 5.653], [4.028, 4.717, 9.274], [5.128, 5.672, 8.621], [0.28, 2.251, 11.286], [10.114, 7.88, 9.881], [6.64, 1.864, 7.602], [7.368, 5.939, 6.532], [2.676, 2.949, 16.119], [3.167, 4.392, 15.424], [8.327, 1.719, 12.123], [10.084, 8.516, 12.69], [9.496, 8.738, 6.86], [3.752, 9.564, 6.205], [1.523, 3.654, 7.161], [4.224, 1.275, 12.568], [0.715, 1.514, 9.865], [4.46, 4.211, 10.707], [0.493, 5.216, 5.465], [8.081, 0.973, 14.815], [6.892, 3.44, 7.325], [4.76, 4.405, 15.726], [9.544, 8.254, 8.421], [1.056, 6.641, 6.09], [9.592, 6.414, 10.402], [9.655, 8.814, 11.141], [1.071, 0.01, 10.171], [3.296, 7.754, 8.069], [2.926, 1.389, 6.944], [8.011, 1.134, 7.205], [8.869, 8.995, 13.618], [8.492, 2.577, 14.933], [10.473, 7.84, 5.908], [5.292, 7.533, 6.172], [9.605, 1.288, 7.177], [10.063, 10.273, 6.795], [5.26, 0.496, 9.844], [0.107, 3.94, 6.457], [7.954, 8.522, 6.318], [10.096, 2.412, 6.068], [6.46, 6.72, 12.377], [3.592, 2.682, 18.862], [0.566, 0.809, 17.036], [1.979, 4.104, 21.718], [8.699, 0.603, 23.1], [7.39, 2.246, 18.319], [4.697, 7.609, 21.525], [3.452, 0.605, 23.11], [6.113, 2.355, 21.999], [1.01, 9.176, 13.071], [1.409, 9.302, 17.477], [1.776, 2.234, 17.9], [9.95, 4.108, 21.514], [2.845, 4.753, 13.879], [9.948, 0.606, 21.518], [4.748, 2.359, 23.476], [5.357, 9.396, 19.715], [4.698, 0.609, 21.522], [0.866, 5.855, 22.0], [8.619, 2.815, 19.576], [5.638, 7.572, 17.801], [8.202, 0.32, 18.273], [9.947, 7.607, 21.515], [1.978, 7.607, 21.72], [5.677, 0.774, 17.777], [9.996, 2.358, 23.474], [7.556, 9.356, 23.524], [7.556, 5.851, 23.529], [9.092, 0.232, 16.473], [6.113, 9.355, 22.002], [7.231, 3.489, 14.708], [8.706, 2.464, 16.617], [2.305, 2.356, 23.535], [9.891, 7.56, 19.404], [6.711, 9.373, 17.991], [3.513, 5.558, 19.121], [2.306, 9.356, 23.534], [8.026, 8.008, 18.738], [3.45, 7.606, 23.111], [7.228, 0.605, 21.708], [4.698, 4.113, 21.524], [1.978, 0.606, 21.721], [0.517, 9.15, 19.619], [0.865, 2.355, 22.003], [5.903, 2.293, 19.883], [7.192, 6.11, 17.966], [5.941, 5.93, 19.854], [9.997, 9.352, 23.474], [8.702, 7.602, 23.101], [10.128, 4.057, 19.456], [7.555, 2.353, 23.523], [4.392, 0.792, 19.362], [4.439, 7.455, 19.396], [0.864, 9.355, 22.003], [1.847, 6.0, 17.998], [7.228, 4.106, 21.709], [2.394, 9.206, 15.779], [6.407, 4.102, 17.998], [2.735, 0.307, 18.394], [7.225, 7.603, 21.716], [3.45, 4.105, 23.11], [9.997, 5.853, 23.471], [8.701, 4.103, 23.099], [0.709, 5.903, 19.899], [0.901, 2.462, 19.776], [4.748, 5.856, 23.486], [10.411, 6.862, 12.833], [2.305, 5.856, 23.53], [4.896, 4.122, 19.416], [7.451, 9.363, 16.204], [8.882, 5.588, 18.83], [4.75, 9.358, 23.48], [6.111, 5.853, 22.007], [4.257, 4.363, 12.555], [6.364, 5.169, 14.934], [2.188, 9.86, 11.534], [9.486, 4.31, 11.992], [2.522, 5.73, 16.172], [2.522, 7.214, 14.019], [8.558, 7.987, 15.348], [2.805, 7.93, 18.413], [7.576, 6.344, 16.043], [0.904, 4.156, 17.845], [1.75, 10.388, 14.43], [7.744, 0.138, 13.045], [4.664, 2.614, 13.259], [0.421, 7.343, 17.662], [10.137, 9.119, 16.141], [5.265, 2.059, 15.473]]}, "structure_after_r2SCAN": {"cell_angstrom": [10.5, 10.5, 29.0], "elements": "Si Si O O Si O Si O Si Si O O O O O O Si O O Si O O Si O O O O O Si O O O O Si O O Si Si O O Si O Si Si O O Si Si O O O O O O Si O O O O O O O Si O O Si O Si Si O O Si O O O Hf Hf O Hf Hf O Hf Hf O O O O O O Hf O O O O O O O O O Hf Hf O O O Hf Hf O O O Hf O O O O Hf O Hf O O Hf Hf O Hf Hf Hf Hf O O O O O Hf O Hf O O O O O Hf O O O Hf Mg Mg Mg O O Sr Mg O O O Mg Mg O O O Sr", "tags": "1010111100011110001000011011000000011001111000111010100111000110000100011122122211121221221112212221211211121222212111221211212111222211212111221111111111111111", "positions_angstrom": [[9.656, 2.751, 12.229], [3.743, 7.962, 6.505], [2.837, 0.779, 13.023], [6.683, 7.696, 8.4], [9.442, 5.94, 11.914], [1.273, 7.825, 9.873], [5.3, 9.316, 12.103], [2.694, 5.633, 9.553], [7.82, 4.75, 7.558], [2.595, 2.684, 7.834], [5.491, 1.182, 6.671], [4.237, 1.129, 10.909], [5.531, 5.893, 13.227], [6.363, 8.346, 12.849], [5.999, 9.81, 10.699], [7.615, 5.301, 9.076], [2.109, 6.927, 8.814], [10.08, 1.79, 8.671], [6.184, 6.81, 10.799], [6.416, 6.373, 9.284], [4.412, 10.348, 8.633], [3.906, 3.559, 8.153], [4.159, 0.345, 7.097], [5.458, 0.204, 13.037], [8.027, 6.334, 12.63], [9.396, 4.462, 7.394], [9.963, 2.754, 13.917], [3.812, 8.761, 12.041], [6.806, 7.455, 6.788], [1.114, 6.364, 7.682], [6.284, 1.548, 9.168], [2.072, 2.208, 9.27], [2.573, 7.153, 5.653], [4.028, 4.717, 9.274], [5.128, 5.672, 8.621], [0.35, 2.295, 11.248], [10.136, 7.9, 9.861], [6.64, 1.864, 7.602], [7.368, 5.939, 6.532], [2.804, 3.032, 15.968], [3.304, 4.469, 15.288], [8.38, 1.819, 12.074], [10.149, 8.599, 12.622], [9.496, 8.738, 6.86], [3.752, 9.564, 6.205], [1.523, 3.654, 7.161], [4.257, 1.323, 12.526], [0.721, 1.517, 9.841], [4.513, 4.178, 10.671], [0.493, 5.216, 5.465], [8.104, 1.1, 14.731], [6.892, 3.44, 7.325], [4.892, 4.456, 15.61], [9.544, 8.254, 8.421], [1.056, 6.641, 6.09], [9.619, 6.439, 10.389], [9.661, 8.855, 11.093], [1.06, 0.012, 10.154], [3.296, 7.754, 8.069], [2.926, 1.389, 6.944], [8.011, 1.134, 7.205], [8.959, 9.134, 13.553], [8.602, 2.684, 14.822], [10.473, 7.84, 5.908], [5.292, 7.533, 6.172], [9.605, 1.288, 7.177], [10.063, 10.273, 6.795], [5.276, 0.492, 9.823], [0.107, 3.94, 6.457], [7.954, 8.522, 6.318], [10.096, 2.412, 6.068], [6.512, 6.793, 12.352], [3.787, 2.801, 18.666], [0.755, 0.925, 16.804], [2.173, 4.237, 21.532], [8.893, 0.736, 22.914], [7.584, 2.358, 18.16], [4.891, 7.742, 21.338], [3.646, 0.738, 22.923], [6.307, 2.488, 21.813], [1.082, 9.239, 12.988], [1.588, 9.407, 17.322], [1.955, 2.34, 17.715], [10.144, 4.24, 21.327], [2.92, 4.813, 13.763], [10.142, 0.739, 21.331], [4.942, 2.491, 23.29], [5.556, 9.524, 19.548], [4.892, 0.742, 21.335], [1.06, 5.988, 21.813], [8.806, 2.946, 19.409], [5.827, 7.692, 17.627], [8.397, 0.431, 18.107], [10.141, 7.739, 21.328], [2.172, 7.74, 21.533], [5.869, 0.892, 17.608], [10.19, 2.491, 23.287], [7.75, 9.489, 23.337], [7.749, 5.984, 23.342], [9.257, 0.342, 16.299], [6.307, 9.488, 21.815], [7.376, 3.63, 14.581], [8.869, 2.587, 16.489], [2.499, 2.488, 23.349], [10.083, 7.672, 19.226], [6.904, 9.492, 17.828], [3.716, 5.686, 18.954], [2.5, 9.489, 23.348], [8.218, 8.129, 18.578], [3.644, 7.738, 22.925], [7.422, 0.738, 21.522], [4.892, 4.246, 21.338], [2.172, 0.738, 21.535], [0.701, 9.27, 19.452], [1.059, 2.488, 21.817], [6.09, 2.423, 19.71], [7.386, 6.232, 17.832], [6.136, 6.053, 19.68], [10.191, 9.484, 23.288], [8.896, 7.734, 22.914], [10.321, 4.179, 19.275], [7.748, 2.486, 23.336], [4.578, 0.919, 19.172], [4.632, 7.584, 19.209], [1.058, 9.487, 21.816], [2.043, 6.118, 17.843], [7.422, 4.238, 21.523], [2.556, 9.244, 15.64], [6.608, 4.227, 17.824], [2.918, 0.431, 18.215], [7.418, 7.736, 21.53], [3.644, 4.238, 22.924], [10.191, 5.985, 23.284], [8.895, 4.235, 22.912], [0.911, 6.02, 19.728], [1.092, 2.59, 19.609], [4.942, 5.989, 23.299], [10.44, 6.945, 12.82], [2.499, 5.989, 23.344], [5.087, 4.241, 19.215], [7.625, 9.457, 16.053], [9.083, 5.719, 18.678], [4.944, 9.491, 23.294], [6.305, 5.986, 21.821], [4.347, 4.416, 12.491], [6.484, 5.278, 14.852], [2.27, 9.94, 11.471], [9.581, 4.374, 12.01], [2.71, 5.827, 16.038], [2.636, 7.276, 13.869], [8.717, 8.062, 15.232], [2.993, 8.047, 18.255], [7.743, 6.442, 15.918], [1.092, 4.273, 17.683], [1.782, 10.455, 14.37], [7.804, 0.222, 12.961], [4.737, 2.666, 13.177], [0.61, 7.45, 17.5], [10.296, 9.224, 16.009], [5.441, 2.12, 15.333]]}, "run_times": ["melt and quench of 2 cells with the learned potential PET-MAD, 64 runs (160 atoms): 2,382 to 5,599 s each on 4 vCPUs (AMD EPYC, Intel Xeon).", "r²SCAN relaxation, 128 runs (160 atoms): 110 to 929 s each on 16 vCPUs (AMD EPYC, Intel Xeon).", "HSE06 single point, 4 runs (160 atoms): 426 to 671 s each on 16 vCPUs (AMD EPYC)."]}